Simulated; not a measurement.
{"formula": "Li2HfF6", "space_group": "P-31m", "property": "point defect", "of": {"defect": "interstitial H"}, "method": {"name": "DD-RSH-CAM supercell at one k-point, with the atoms held where r²SCAN left them after a search in PBEsol, and corrected for its size", "program": "VASP 6.6.1, with our DFT code for the band gap and the permittivities, and pydefect 0.10.1 for the correction", "known_error": "Hydrogen's levels were 0.13 eV from measured ones on average in eight semiconductors, though in wide gaps it came out deep where a shallow state is also seen."}, "notes": ["Charges from +1 to −1 were calculated, in a supercell of 72 atoms whose images lie 9.9 Å apart. There, at one mean-value k-point, away from Γ, VASP relaxed ten defect structures with PBEsol, and then, with r²SCAN, the best at each charge that the defect held. A relaxation stops, often at its first step in the second functional, once it is predicted to gain under 4 meV more in the first or 8 meV in the second, and that gain is counted. One that runs out of steps may have up to 50 meV left. The size correction (after Kumagai and Oba) uses a static permittivity of 7.9 to 9.8 by axis.", "Only its likeliest places were calculated, so a lower one may have been missed. Only the nearest neighbours are listed, so longer bonds may be left out.", "The remaining notes are on the crystal's structure and ground state.", "The gap of a halide in r²SCAN is typically 25 to 35% too narrow, by our tests."], "caution": "Some of these results are doubtful; see the notes after them.", "structure": {"cell": {"a": 4.942, "c": 4.62}, "sites": [["Li", "2c", "1/3", "2/3", 0], ["Hf", "1b", 0, 0, 0.5], ["F", "6k", 0.3293, 0, 0.2442]], "relaxed_in": "r²SCAN", "starting_structure": "a measured one from the Crystallography Open Database"}, "values": {"host_band_gap_eV": 14.12, "stable_charges": [1, -1], "transition_levels": [{"charges": "+1/-1", "above_valence_band_eV": 9.73, "below_conduction_band_eV": 4.39}]}, "ground_state": {"method": "r²SCAN", "program": "our DFT code", "energy_above_hull_meV_per_atom": 0, "magnetic_order": "none"}, "notes_on_the_results": {"notes": ["VASP then ran DD-RSH-CAM on three of the defect's structures and on the perfect cell, with the atoms held. Those are the states that were stable in r²SCAN or might become so, and the hybrid hasn't tested any other charge. The valence-band top is the perfect cell's highest level, moved by r²SCAN's step from its k-point to the true top, and the gap of 14.1 eV is DD-RSH-CAM's by our DFT code. These values leave out spin–orbit coupling, which narrows the ground state's gap by 0.08 eV. DD-RSH-CAM's share of exact exchange falls from 100% at short range to 45% at long range, which is the inverse of the crystal's electronic permittivity, and is half way between at 0.3 Å. Where a band edge is made of d levels whose shell isn't full, DD-RSH-CAM's gap can be far too wide: by 1 to 3 eV in the monoxides from MnO to NiO (Liu et al., 2020, J. Phys.: Condens. Matter 32, 015502). In our tests it is 0.7 eV too wide in TiO₂, whose shell is empty, and in LiCoO₂, whose cobalt has no moment, it is 6.5 eV where HSE06 gives 4.2.", "As the Fermi level rises through the gap, the defect's charge goes from +1 to −1. (+1/−1) lies 9.73 eV above the valence-band top and 4.39 eV below the conduction-band bottom. It takes more than one electron at once (negative U), and there the charge 0 lies 1.19 eV higher.", "Counting from the valence-band top, the study from r²SCAN's energies, in HSE06's gap of 9.9 eV, has (+1/−1) at 6.68 eV. That puts (+1/−1) 3.22 eV below HSE06's conduction-band bottom.", "At a charge of +1, it has 2 F at 1.15 Å. At a charge of −1, it has 2 Hf at 2.04 Å and 6 F at 2.26 Å.", "At a charge of +1, DD-RSH-CAM leaves a force of 1.0 eV/Å, net of any in the perfect cell, on an atom, so that state might gain up to some tenths of an eV by relaxing.", "The remaining notes are on the crystal's structure and ground state.", "Learned potentials relaxed some other structures of this formula and put them higher, and DFT didn't calculate them, so one may still be lower."]}, "run_times": {"this_property": ["Our DFT code, r²SCAN DFPT permittivity and Born charges with their ground state (9 atoms, 5×5×5 k-mesh, further k-points of its own for the field's response): 11 s on 4 vCPUs (AMD EPYC).", "Our DFT code, RPA@r²SCAN dielectric matrix at one q-point with its ground state (9 atoms, 2×2×2 k-mesh, 877 empty bands, 150 eV screening cutoff): 20 s on 4 vCPUs (Intel Xeon).", "Our DFT code, DD-RSH-CAM single point (9 atoms, 4×4×4 k-mesh): 21 s on 16 vCPUs (Intel Xeon).", "Our DFT code, DD-RSH-CAM's screened stand-in single point with band energies (9 atoms, 4×4×4 k-mesh, bands at 2 k-points): 20 s on 16 vCPUs (Intel Xeon).", "Our DFT code, r²SCAN single point (9 atoms, 5×5×5 k-mesh): 7 s on 4 vCPUs (Intel Xeon).", "Our DFT code, HSE06 single point with band energies (9 atoms, 4×4×4 k-mesh, bands at 2 k-points): 8 s on 16 vCPUs (AMD EPYC).", "Our DFT code, r²SCAN single point with band energies (9 atoms, 252 k-points, bands at 4 k-points): 10 s on 4 vCPUs (Intel Xeon).", "Our DFT code, r²SCAN DFPT Γ-point phonons, permittivity and Born charges with their ground state (9 atoms, 5×5×5 k-mesh, further k-points of its own for the field's response): 13 s on 16 vCPUs (Intel Xeon).", "pydefect, finite-size charge corrections, 12 runs: 2 s each on 4 vCPUs, summing to 24 s.", "Its runs, timed or not, include those on the perfect crystal, and the semilocal search for the defect's structures."]}}